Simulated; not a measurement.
{"formula": "AcSeI", "space_group": "P4/nmm", "property": "spin–orbit splittings at the band edges", "method": {"name": "r²SCAN with spin–orbit coupling", "program": "dft", "known_error": "In our tests on 11 semiconductors with no atom heavier than tellurium, r²SCAN's split-off energies were typically 5% under the measured ones (in Carrier and Wei, arXiv:cond-mat/0403409), while its gaps are usually too narrow, and its spin splittings have had only one test against measurement (Sakano et al., arXiv:1205.3005)."}, "notes": ["The bands, and so the gap, were made self-consistent with spin–orbit coupling, with no atom moved.", "The crystal has an inversion, which with time reversal keeps every level twofold, so no band's spins are split.", "Coordinates of k are in the reciprocal axes of the conventional cell.", "The remaining notes are on the crystal's structure and ground state.", "The gap in r²SCAN+rVV10 is typically 20 to 30% too narrow, by our tests."], "caution": "The crystal's structure or ground state is in some doubt; see the notes after the results.", "structure": {"origin_choice": 2, "cell": {"a": 5.404, "c": 7.699}, "sites": [["Ac", "2c", 0.25, 0.25, 0.1975], ["Se", "2a", 0.75, 0.25, 0], ["I", "2b", 0.75, 0.25, 0.5]], "relaxed_in": "r²SCAN+rVV10", "starting_structure": "a calculated one from the Alexandria database"}, "values": {"r²SCAN_gap_without_the_coupling_eV": 2.99, "r²SCAN_gap_with_the_coupling_eV": 2.95, "valence_top_at": "near k = (0.23, 0.23, 0)", "conduction_bottom_at": "near k = (0.49, 0.49, 0)", "valence_spin_splitting_meV": 0, "valence_spin_splitting_coefficient_α_eV_Å": 0, "conduction_spin_splitting_meV": 0, "conduction_spin_splitting_coefficient_α_eV_Å": 0}, "ground_state": {"method": "r²SCAN+rVV10", "program": "dft", "energy_above_hull_meV_per_atom": 57, "magnetic_order": "none"}, "notes_on_the_results": {"notes": ["Without the coupling, the valence edge at Γ has three levels within 266 meV. With it, the second pair of levels there lies 89 meV lower than the first, and the third 275 meV lower. The closest fit to one threefold level has a split-off energy of 174 meV. That doesn't count as a value, since the fit misses one of the levels by 75 meV.", "Without the coupling, the conduction edge isn't a threefold level that lies clear of the other bands, so it gets no split-off energy.", "The remaining notes are on the crystal's structure and ground state.", "The crystal's relaxation began in space group P2_1/m with 6 atoms in the primitive cell, and ended within 0.03 Å of the higher symmetry of space group P4/nmm.", "The crystal's strongest bonds, judged by their lengths, formed layers before its relaxation, and now form a three-dimensional network."]}, "run_times": {"this_property": ["r²SCAN single point, 2 runs (6 atoms): 16 s (36 k-points) and 52 s (200 k-points) on 4 vCPUs (Intel Xeon).", "r²SCAN single point with band energies, 2 runs (6 atoms, 36 k-points): 28 s (bands at 35 k-points) and 37 s (bands at 97 k-points) on 4 vCPUs (Intel Xeon).", "r²SCAN+SOC single point with band energies (6 atoms, 36 k-points, with a search for the band edges over many further k-points): 2.3 min on 16 vCPUs (AMD EPYC).", "Together these used 45 vCPU-minutes."]}}